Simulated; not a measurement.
{"title": "A matched pair for the selective deposition of Ru: Ru(tmm)(CO)₃, with SiMe₂(nBu)(NMe₂) as the inhibitor, on Ru(0001) and on SiO₂", "precursor": "Ru(tmm)(CO)₃ [tricarbonyl(trimethylenemethane)ruthenium]", "inhibitor": "SiMe₂(nBu)(NMe₂) [butyl(dimethylamino)dimethylsilane]", "co-reactant": "H₂ [hydrogen]", "series": ["Selective deposition: Ru(tmm)(CO)₃ [tricarbonyl(trimethylenemethane)ruthenium], after each inhibitor, on two surfaces. The first is bare Ru(0001), and the second is amorphous SiO₂ with 4.1 OH per nm²"], "method": "Plane-wave PAW DFT, on periodic slabs. Learned potentials quenched any glass and proposed the poses and paths, and r²SCAN+rVV10 refined the lowest, so it gives the structures, bond lengths and charges. The other functionals' energies are single points on those structures, with hybrids only where the slab has a gap. A lower pose or path may exist, and only a few sorts of first reaction were searched. On a layer those were up to three sorts at what is left of the surface, and one attack on the inhibitor.", "known_errors": "Such calculations failed our test of whether they predict a measured selectivity. A kinetic rule, which we fixed beforehand, turned their energies into a call of growth on one surface, on the other, or with no selectivity. It was right for 22 of 50 published cases (44%), where always saying “no selectivity” is right for 25. Of the 25 selective cases it got 6 and had 3 backwards, and it called 9 of the other 25 selective. Where all the functionals agreed it was right for 19 of 38. On 24 further cases it got 11, as does that same guess. This tests the slabs, the energies and that rule together, and says nothing of any one energy's accuracy. The simpler comparisons of rates that are given here weren't tested themselves, and neither they nor the methods' agreement should be read as a forecast of whether or where a film grows. Each surface is one small, ideal patch, which is taken to stay as it is. A rate is that of the most reactive site that was found, however scarce, so a face with few such sites can seem as reactive as one with many. Steps, grain boundaries, dirt, later reactions, the precursor's decomposition in the gas and the growth of nuclei are left out, so a ratio of first steps' rates isn't a film's selectivity. This method's transition states missed our check against measurements: r²SCAN+rVV10 put 18 of 19, mostly of small molecules on silicon and metals, lower against the gas than experiments do, and was off by 0.38 eV on average (76% of their mean size, or 3.7 decades in a rate at 250 °C), and rev-vdW-DF2 by 0.30 eV (59%). A second check judged r²SCAN+rVV10's mean errors by pass marks that we fixed beforehand. Its measurements are mostly of small molecules, and its desorptions mostly of weakly bound ones, near 200 K. The 55 free-energy barriers to desorption from metals were 22% off, mostly too high, which passes, but is no better than guessing one value for all (rev-vdW-DF2 was 30% off, mostly too low, and misses). Without Au and Ag r²SCAN+rVV10's error is 32%, which would miss. The 31 on bare oxides and graphite were 18% off, which passes (rev-vdW-DF2 was 29% off, and misses). The 20 prefactors of desorption were 1.5 decades off, mostly too high, which only just passes, but is no better than guessing one value for all. The 16 free-energy barriers to a first reaction on metals were 26% off, mostly too low, which misses (rev-vdW-DF2 was 26% off, mostly too low, and misses). The 14 free-energy barriers to a layer's decomposition on metals were 51% off, mostly too high, which misses, and is no better than guessing one value for all (rev-vdW-DF2 was 50% off, and misses). The worst was four times too high, in a perfect layer that left its fragments no free site, and 3 more layers gave no value. The 10 chances that a precursor reacts at a collision were 4.2 decades off, too high in 8, which misses, and is no better than guessing one value for all (rev-vdW-DF2 was 4.0 decades off, too high in 8, and misses). About half of those references are our estimates from the dose that saturates a face, whereas the calculation is for its best site. The 12 chances that H₂ or CH₄ reacts at a collision with a metal were 1.6 decades off, too high in 12, which passes (rev-vdW-DF2 was 1.0 decades off, too high in 10, and passes). The 43 full layers' densities were 27% off, which misses. On metals the outcome was right for 42 of 43 molecules that react on heating, and 18 of 27 that leave whole, which misses. Another 5 of its slowest cases hadn't ended. No rate was checked for a precursor of Mo, Ru or Hf, on a native oxide, or for any precursor on a layer. The SiO₂ slab isn't in its lowest form. The values here count from the slab as it was prepared, unless they say otherwise.", "definitions": "Energies are electronic ones, in eV, with no zero-point term. A binding energy, a top and a reaction energy count from the surface and the molecule apart, and are negative where they lie lower. A reaction's top is its highest saddle, or what stands in for one, and its products may lie higher still. Its barrier is that top above the whole molecule's bound state, as it's given. No barrier was searched between that state and the gas or a path's start, so the desorption barrier is taken as the binding's size. A reaction's values are those of the site where its path was followed, and its product may lie lower at another. A table of the fastest reaction's rates takes each method's own fastest at each temperature. But on a layer each reaction's way in from the gas was followed too, and gives the top where it's the harder step. A layer's loss counts from the intact layer, with any co-reactant apart. It's that of one of the better-held molecules, so a weaker one may go sooner, and the last ones later. A method that has no value for it is given r²SCAN+rVV10's in the fates. Those and the uptakes are a freshly dosed layer's, before any co-reactant. A star marks what is bound to the surface, and ·H a molecule or ligand that has taken up a hydrogen.", "rates": {"about": "Rates are by transition-state theory, from each named method's energies on r²SCAN+rVV10's structures, with a value for each temperature. The spread is the range of the methods' logarithms. rev-vdW-DF2 and optB88-vdW are close kin, so their agreement shows little. Gases are ideal, with their translation, rigid rotation, symmetry number and spin. Calculated vibrations are r²SCAN+rVV10's harmonic ones, of the whole molecule and of the surface's light atoms that it engages. A small imaginary one counts as real, and any under 50 cm⁻¹ is raised to that. Estimated vibrations come from a rule of ours, which turns a gas's rigid motions into soft vibrations and is fitted to calculated ones, so their prefactors are only typical ones. On 919 calculated states, most of them outside that fit, it misses the free energy's thermal part by 12% on average (about 13-fold in a rate at 280 °C), and by far more with bulky ligands, so it's shifted to match a like calculated state where there is one. For a bulky precursor that is bonded or reacting on an insulator's layer, that shift instead comes from fits of ours to how tightly its structure is held, made on about 4,000 calculated states. With each face left out in turn, they miss those states' thermal part by 5% on average (about threefold in a rate at 250 °C). They're less sure in the most crowded states, and at a top that is no saddle. On a conductor's layer the same fits are used, and are less sure, since they were made on insulators. They're corrected there by half of their mean miss on the clean face, for that precursor or else for others. Every site is taken to cover 0.2 nm², to match the calculated one, to ignore its neighbours and to trap each molecule that strikes it while it's empty. Desorption follows from that by detailed balance. “At once” marks a constant over kT/h, about 10¹³ s⁻¹, where this theory fails and no spread is given. A reaction's rate is how fast an unreacted site is converted for good, if that were its only reaction. A product can fall back until its by-product leaves, or until a further step uses it up, which is assumed to take a second. Only the time that a site spends unreacted is counted, unless a reaction's note says otherwise, so a rate can exceed that step's. A layer's group that leaves as a molecule counts as lost only once it's in the gas. An H atom that splits off an arriving molecule on a metal is assumed not to return. The rate includes the wait for a molecule, so it can't exceed the collisions, and methods that all reach that limit may still differ on the barrier. Tunnelling, other conformers and a weakly bound molecule's free gliding are left out, so the spread isn't the whole error. These are single steps on an ideal face, and not rates of growth.", "celsius": [150, 250, 350], "pressures_Pa": {"inhibitor": 100, "co-reactant": 100}}, "surfaces": {"Ru(0001)": {"is": "bare Ru(0001)", "work_function_eV": {"r²SCAN+rVV10": 5.15}}, "SiO₂": {"is": "amorphous SiO₂ with 4.1 OH per nm²", "note": "This is one patch of 1.5 nm² of one glass, whose sites differ from each other and from other patches'. It has strained small rings, and hollows about 5 Å deep.", "its_form_here": "These are the values of another form of the surface, 0.02 eV below the prepared one in r²SCAN+rVV10, to which it relaxed once a molecule was taken off.", "slab's_band_edges_from_the_vacuum_eV": {"r²SCAN+rVV10": {"highest_filled": -7.92, "lowest_empty": -1.73}, "HSE06-D3(BJ)": {"highest_filled": -8.86, "lowest_empty": -1.55}}}}, "precursor_on_the_clean_surfaces": {"Ru(0001)": {"cell": "1.01 nm², 64 atoms before the gas, 3×3 k-points and 540 eV", "doubts": ["Some of these results are doubtful; see the notes after them."], "whole_molecule": {"held_by": "10 bonds between its C and the face's Ru, 3 bonds between its Ru and the face's Ru and 1 bond between its O and the face's Ru", "shortest_distances_Å": {"its C to the face's Ru": 2.0, "its Ru to the face's Ru": 2.66, "its O to the face's Ru": 2.19}, "its_most_stretched_bond": "Ru–C, by 61%", "bader_charge_of_the_bound_molecule_e": -1.39, "binding_energy_eV": {"r²SCAN+rVV10": -4.17, "rev-vdW-DF2": -3.54, "optB88-vdW": -3.2, "spread": "0.97 eV (23%)"}, "vibrations": "calculated", "desorption": {"log10_prefactor_per_second_at_250_C": 18.9, "log10_rate_constant_per_second": {"r²SCAN+rVV10": [-32.3, -22.5, -15.8], "rev-vdW-DF2": [-24.7, -16.3, -10.7], "optB88-vdW": [-20.7, -13.1, -8.0], "spread": [11.6, 9.4, 7.8]}}}, "fastest_reaction_by_r²SCAN+rVV10_at_250_C": {"equation": "Ru(tmm)(CO)₃ → C₇H₅O₃Ru* + H*, by C–H scission", "doubts": ["Its top is the highest structure on the lowest way through all that DFT's search calculated, and may be no true saddle.", "Some of these results are doubtful; see the notes after them."], "sort": "scission of one of its C–H bonds", "lengths_at_its_top_Å": {"C–H, parting": 1.57}, "bader_charge_of_the_gas's_atoms_at_its_end_e": -1.74, "reaction_energy_eV": {"r²SCAN+rVV10": -4.55, "rev-vdW-DF2": -3.88, "optB88-vdW": -3.49, "spread": "1.06 eV (23%)"}, "vibrations": "calculated", "log10_prefactor_per_second_at_250_C": 13.1, "notes_on_the_results": {"doubts": ["An approximate top stands in for its transition state, so its rate is rough."]}}, "other_reactions": [{"equation": "Ru(tmm)(CO)₃ → Ru(tmm)(CO)₂* + CO*", "doubts": ["Some of these results are doubtful; see the notes after them."], "r²SCAN+rVV10": {"reaction_energy_eV": -4.26}, "notes_on_the_results": {"doubts": ["At 250 °C its product mostly falls back.", "Its top has no imaginary vibration among the atoms that were moved, so it's very flat, or needs more of the face to move.", "Its reaction energy is that of a lower form of the product, to which no way was calculated."]}}], "notes_on_the_results": {"doubts": ["The bound molecule has a bond far longer than in the gas (Ru–C, by 61%), so it's only loosely called whole. Its binding, and the barriers that count from it, are those of a molecule that has already opened or partly come apart."]}}, "SiO₂": {"cell": "1.45 nm², 101 atoms before the gas, 1×1 k-points and 540 eV", "whole_molecule": {"held_by": "1 hydrogen bond between its O and the face's H", "shortest_distances_Å": {"its O to the face's H": 2.04}, "bader_charge_of_the_bound_molecule_e": 0.04, "binding_energy_eV": {"r²SCAN+rVV10": -0.86, "rev-vdW-DF2": -0.73, "optB88-vdW": -1.06, "HSE06-D3(BJ)": -0.93, "ωB97M-V": -0.89, "spread": "0.33 eV (38%)"}, "vibrations": "calculated", "desorption": {"log10_prefactor_per_second_at_250_C": 17.6, "log10_rate_constant_per_second": {"r²SCAN+rVV10": [10.5, 11.6], "rev-vdW-DF2": [10.3, 11.7, 12.7], "optB88-vdW": [6.3, 8.5, 9.9], "HSE06-D3(BJ)": [7.9, 9.8, 11.0], "ωB97M-V": [8.4, 10.2, 11.4]}}}, "fastest_reaction_by_r²SCAN+rVV10_at_250_C": {"equation": "O–H* + Ru(tmm)(CO)₃ → O–Ru(CO)₃(tmm·H)*", "doubts": ["Some of these results are doubtful; see the notes after them."], "sort": "addition of the face's O–H to its tmm ligand and its Ru", "lengths_at_its_top_Å": {"O–H, parting": 1.51, "H–C, forming": 1.3, "Ru–O, forming": 3.41}, "bader_charge_of_the_gas's_atoms_at_its_end_e": 0.73, "reaction_energy_eV": {"r²SCAN+rVV10": -1.23, "rev-vdW-DF2": -1.05, "optB88-vdW": -1.39, "HSE06-D3(BJ)": -1.19, "ωB97M-V": -1.33, "spread": "0.34 eV (28%)"}, "vibrations": "calculated", "log10_prefactor_per_second_at_250_C": 12.0, "notes_on_the_results": {"doubts": ["By r²SCAN+rVV10 at 250 °C its product mostly falls back, so its rate rests on the assumed further step, and would be higher if that is quicker.", "Its reaction energy is that of a lower form of the product, to which no way was calculated."]}}, "other_reactions": [{"equation": "Ru(tmm)(CO)₃ → Ru(tmm)(CO)₂* + CO", "doubts": ["Some of these results are doubtful; see the notes after them."], "r²SCAN+rVV10": {"reaction_energy_with_the_by_product_in_the_gas_eV": 0.93}, "notes_on_the_results": {"doubts": ["Its saddle is very loose, or another motion's."]}}]}}, "inhibitor_on_the_clean_surfaces": {"Ru(0001)": {"cell": "1.01 nm², 64 atoms before the gas, 3×3 k-points and 510 eV", "doubts": ["Some of these results are doubtful; see the notes after them."], "whole_molecule": {"held_by": "1 bond between its N and the face's Ru", "shortest_distances_Å": {"its N to the face's Ru": 2.33}, "its_most_stretched_bond": "Si–N, by 5%", "bader_charge_of_the_bound_molecule_e": -0.02, "binding_energy_eV": {"r²SCAN+rVV10": -1.82, "rev-vdW-DF2": -1.41, "optB88-vdW": -1.52, "spread": "0.41 eV (23%)"}, "vibrations": "calculated", "desorption": {"log10_prefactor_per_second_at_250_C": 20.2, "log10_rate_constant_per_second": {"r²SCAN+rVV10": [-1.5, 2.7, 5.5], "rev-vdW-DF2": [3.5, 6.7, 8.9], "optB88-vdW": [2.1, 5.6, 7.9], "spread": [5.0, 4.0, 3.4]}}}, "fastest_reaction_by_r²SCAN+rVV10_at_250_C": {"equation": "SiMe₂(nBu)(NMe₂) → C₈H₂₀NSi* + H*, by C–H scission", "doubts": ["Some of these results are doubtful; see the notes after them."], "sort": "scission of one of its C–H bonds", "lengths_at_its_top_Å": {"C–H, parting": 1.45}, "reaction_energy_eV": {"r²SCAN+rVV10": -2.59, "rev-vdW-DF2": -2.1, "optB88-vdW": -2.04, "spread": "0.55 eV (21%)"}, "vibrations": "calculated", "log10_prefactor_per_second_at_250_C": 12.2, "notes_on_the_results": {"doubts": ["On its path the molecule comes near its periodic image, so the values include that contact.", "Its reaction energy is that of a lower form of the product, to which no way was calculated."]}}, "other_reactions": [{"equation": "SiMe₂(nBu)(NMe₂) → SiMe₂(nBu)* + NMe₂*", "doubts": ["Some of these results are doubtful; see the notes after them."], "r²SCAN+rVV10": {"reaction_energy_eV": -2.39}, "notes_on_the_results": {"doubts": ["Another proposed path, which might be lower, came to nothing in DFT.", "On its path the molecule comes near its periodic image, so the values include that contact.", "Its reaction energy is that of a lower form of the product, to which no way was calculated."]}}], "notes_on_the_results": {"doubts": ["The bound molecule comes within 2.3 Å of its periodic image, so its energy includes that contact."]}}, "SiO₂": {"cell": "1.45 nm², 101 atoms before the gas, 1×1 k-points and 540 eV", "whole_molecule": {"held_by": "1 hydrogen bond between its N and the face's H", "shortest_distances_Å": {"its N to the face's H": 1.46}, "its_most_stretched_bond": "Si–N, by 4%", "binding_energy_eV": {"r²SCAN+rVV10": -1.21, "rev-vdW-DF2": -1.17, "optB88-vdW": -1.47, "HSE06-D3(BJ)": -1.28, "ωB97M-V": -1.17, "spread": "0.30 eV (25%)"}, "vibrations": "calculated", "desorption": {"log10_prefactor_per_second_at_250_C": 19.7, "log10_rate_constant_per_second": {"r²SCAN+rVV10": [6.0, 8.6, 10.4], "rev-vdW-DF2": [6.5, 9.0, 10.7], "optB88-vdW": [2.8, 6.1, 8.2], "HSE06-D3(BJ)": [5.1, 7.9, 9.8], "ωB97M-V": [6.4, 9.0, 10.7], "spread": [3.7, 2.9, 2.5]}}}, "fastest_reaction_by_r²SCAN+rVV10_at_250_C": {"equation": "O–H* + SiMe₂(nBu)(NMe₂) → O–SiMe₂(nBu)* + HNMe₂", "sort": "exchange of its NMe₂ with the face's O–H", "lengths_at_its_top_Å": {"O–H, parting": 1.63, "H–N, forming": 1.02, "Si–O, forming": 1.86}, "reaction_energy_with_the_by_product_in_the_gas_eV": {"r²SCAN+rVV10": -1.2, "rev-vdW-DF2": -1.11, "optB88-vdW": -1.33, "HSE06-D3(BJ)": -1.29, "ωB97M-V": -1.23, "spread": "0.22 eV (18%)"}, "desorption_barrier_of_the_by_product_eV": {"r²SCAN+rVV10": 0.33, "rev-vdW-DF2": 0.29, "optB88-vdW": 0.4, "HSE06-D3(BJ)": 0.33, "ωB97M-V": 0.34, "spread": "0.11 eV (33%)"}, "vibrations": "calculated", "log10_prefactor_per_second_at_250_C": 11.9}, "other_reactions": [{"equation": "SiMe₂(nBu)(NMe₂) → SiC₈H₂₁N(H)*, with what it took from the face in brackets", "doubts": ["Some of these results are doubtful; see the notes after them."], "r²SCAN+rVV10": {"reaction_energy_eV": -1.52}, "notes_on_the_results": {"doubts": ["At 250 °C its product mostly falls back.", "Its saddle is very loose, or another motion's."]}}]}}, "inhibitor_layers": {"Ru(0001)": {"form": "a layer of SiC₈H₂₀N from SiMe₂(nBu)(NMe₂), held by C–Ru and N–Ru bonds (SiMe₂(nBu)(NMe₂) → SiC₈H₂₀N* + ½ H₂)", "molecules_in_the_cell": 3, "molecules_per_nm2": 1.9, "height_Å": 7.3, "bonds_to_the_face": {"C–Ru": {"for_each_molecule": 2.7, "mean_Å": 2.29}, "N–Ru": {"for_each_molecule": 1.0, "mean_Å": 2.35}}, "share_of_the_face_hidden_from_above": 0.91, "widest_opening_from_above_Å": 1.8, "widest_opening_with_one_missing_Å": 4.4, "energy_of_adding_the_first_eV": {"r²SCAN+rVV10": -1.97, "rev-vdW-DF2": -1.59, "optB88-vdW": -1.58, "spread": "0.39 eV (20%)"}, "loss_by_heat": {"equation": "C₈H₂₀NSi* → CH₂* + C₇H₁₈NSi*", "doubts": ["Only the scission of one of each molecule's Si–C bonds was searched. Its other bonds may part far sooner.", "Some of these results are doubtful; see the notes after them."], "reaction_energy_eV": {"r²SCAN+rVV10": -0.33, "rev-vdW-DF2": -0.25, "optB88-vdW": -0.1, "spread": "0.23 eV (70%)"}, "vibrations": "calculated and estimated", "log10_rate_of_crossing_its_top_per_molecule_per_second": {"r²SCAN+rVV10": [9.7, 10.2, 10.6], "rev-vdW-DF2": [9.8, 10.3, 10.7], "optB88-vdW": [10.1]}, "notes_on_the_results": {"doubts": ["By r²SCAN+rVV10 at 250 °C its product mostly falls back, so its rate of crossing is an upper limit on its decomposing by this path.", "In C₈H₂₀NSi* → CH₂* + C₇H₁₈NSi* nothing was followed to the gas. Its products lie where the path ended, which may be far above their lowest places. So the molecule may decompose nearly as fast as it crosses that top."]}}}, "SiO₂": {"form": "a layer of SiC₆H₁₅ from SiMe₂(nBu)(NMe₂), held by Si–O bonds, in place of some of the face's H (SiMe₂(nBu)(NMe₂) + H* → SiC₆H₁₅* + C₂H₇N)", "molecules_in_the_cell": 3, "molecules_per_nm2": 2.1, "height_Å": 4.3, "bonds_to_the_face": {"Si–O": {"for_each_molecule": 1.0, "mean_Å": 1.68}}, "share_of_the_face_hidden_from_above": 0.86, "widest_opening_from_above_Å": 1.8, "widest_opening_with_one_missing_Å": 5.6, "face's_protons_left_in_the_cell": {"O–H": 3}, "energy_of_adding_the_first_eV": {"r²SCAN+rVV10": -1.31, "rev-vdW-DF2": -1.19, "optB88-vdW": -1.46, "HSE06-D3(BJ)": -1.39, "ωB97M-V": -1.35, "spread": "0.27 eV (21%)"}, "loss_by_heat": {"equation": "C₆H₁₅OSi* + H* → C₆H₁₆OSi", "doubts": ["Some of these results are doubtful; see the notes after them."], "reaction_energy_with_the_by_product_in_the_gas_eV": {"r²SCAN+rVV10": 2.97, "rev-vdW-DF2": 2.71, "optB88-vdW": 3.21, "HSE06-D3(BJ)": 3.0, "ωB97M-V": 3.1, "spread": "0.50 eV (17%)"}, "vibrations": "calculated and estimated", "log10_rate_per_molecule_per_second": {"r²SCAN+rVV10": [-14.3, -7.8, -3.7], "rev-vdW-DF2": [-11.2, -5.3, -1.9], "optB88-vdW": [-17.1, -10.1, -5.3], "HSE06-D3(BJ)": [-14.7, -8.1, -3.7], "ωB97M-V": [-15.8, -9.0, -4.5], "spread": [5.9, 4.8, 3.4]}, "notes_on_the_results": {"doubts": ["A stretch of its way has no located saddle, and a higher one may lie there.", "Its top has no imaginary vibration among the atoms that were moved, so it's very flat, or needs more of the face to move.", "One of its bonds parts where no saddle was located, so its saddle is that of another stage."]}}, "loss_by_H₂": {"equation": "C₆H₁₅Si* + H₂ → C₆H₁₆Si + H*", "reaction_energy_with_the_by_product_in_the_gas_eV": {"r²SCAN+rVV10": 1.74, "rev-vdW-DF2": 1.66, "optB88-vdW": 2.01, "HSE06-D3(BJ)": 1.72, "ωB97M-V": 1.81, "spread": "0.35 eV (20%)"}, "vibrations": "calculated", "log10_rate_per_molecule_per_second": {"r²SCAN+rVV10": [-27.4, -21.5, -17.6], "rev-vdW-DF2": [-26.2, -20.6, -16.8], "optB88-vdW": [-26.7, -21.0, -17.1], "HSE06-D3(BJ)": [-27.3, -21.5, -17.5], "ωB97M-V": [-28.8, -22.7, -18.5], "spread": [2.6, 2.1, 1.7]}}}}, "precursor_on_a_full_layer": {"Ru(0001)": {"note": "These take the layer as given, though r²SCAN+rVV10 doesn't show it to stay at 150 or 250 or 350 °C.", "cell": "1.57 nm², with 190 atoms in the slab and its layer, 2×2 k-points and a cutoff of 540 eV", "not_searched": ["No attack on the inhibitor was searched, since none of the usual sorts suits it and this precursor."], "whole_molecule": {"held_by": "no bond or hydrogen bond, going by distances", "shortest_distances_Å": {"its O to an inhibitor's H": 2.57}, "height_of_its_Ru_above_the_undisturbed_layer's_highest_heavy_atom_Å": -0.2, "bader_charge_of_the_bound_molecule_e": -0.03, "binding_energy_eV": {"r²SCAN+rVV10": -0.67, "rev-vdW-DF2": -0.57, "optB88-vdW": -0.84, "spread": "0.27 eV (40%)"}, "vibrations": "estimated", "desorption": {"log10_prefactor_per_second_at_250_C": 17.6, "log10_rate_constant_per_second": {"r²SCAN+rVV10": [10.8, 12.2, 13.0], "rev-vdW-DF2": [12.1, "at once", "at once"], "optB88-vdW": [8.9, 10.5, 11.7], "spread": [3.2, null, null]}}}, "notes_on_the_results": {"doubts": ["The whole precursor binds more strongly once it has entered between the inhibitors, which is listed as a reaction."]}}, "SiO₂": {"cell": "1.45 nm², with 164 atoms in the slab and its layer, 1×1 k-points and a cutoff of 540 eV", "not_searched": ["No attack on the inhibitor was searched, since none of the usual sorts suits it and this precursor.", "The products of loss of its CO to the gas didn't keep their bonds as DFT relaxed them."], "whole_molecule": {"held_by": "no bond or hydrogen bond, going by distances", "shortest_distances_Å": {"its C to an inhibitor's H": 2.71}, "height_of_its_Ru_above_the_undisturbed_layer's_highest_heavy_atom_Å": 1.2, "bader_charge_of_the_bound_molecule_e": -0.01, "binding_energy_eV": {"r²SCAN+rVV10": -0.42, "rev-vdW-DF2": -0.39, "optB88-vdW": -0.59, "HSE06-D3(BJ)": -0.45, "ωB97M-V": -0.47, "spread": "0.20 eV (48%)"}, "vibrations": "estimated", "desorption": {"log10_rate_constant_per_second": {"r²SCAN+rVV10": ["at once", "at once", "at once"], "rev-vdW-DF2": ["at once", "at once", "at once"], "optB88-vdW": [11.9, 13.0, "at once"], "HSE06-D3(BJ)": ["at once", "at once", "at once"], "ωB97M-V": ["at once", "at once", "at once"]}}}}}, "precursor_on_a_layer_with_one_molecule_missing": {"Ru(0001)": {"note": "These take the layer as given, though r²SCAN+rVV10 doesn't show it to stay at 150 or 250 or 350 °C.", "cell": "1.57 nm², with 160 atoms in the slab and its layer, 2×2 k-points and a cutoff of 540 eV", "not_searched": ["No further reaction was searched, since in the learned potential the precursor reacts freely with the face itself."], "whole_molecule": {"held_by": "bonding of its C to the face's Ru and bonding of its Ru to the face's Ru", "shortest_distances_Å": {"its Ru to the face's Ru": 2.69, "its C to the face's Ru": 1.9}, "height_of_its_Ru_above_the_undisturbed_layer's_highest_heavy_atom_Å": -4.7, "bader_charge_of_the_bound_molecule_e": -1.13, "binding_energy_eV": {"r²SCAN+rVV10": -3.97, "rev-vdW-DF2": -3.32, "optB88-vdW": -3.26, "spread": "0.71 eV (18%)"}, "vibrations": "estimated", "desorption": {"log10_prefactor_per_second_at_250_C": 19.7, "log10_rate_constant_per_second": {"r²SCAN+rVV10": [-27.3, -18.3, -12.2], "rev-vdW-DF2": [-19.6, -12.1, -7.0], "optB88-vdW": [-18.9, -11.5, -6.6], "spread": [8.4, 6.8, 5.6]}}}, "fastest_reaction_by_r²SCAN+rVV10_at_250_C": {"equation": "Ru(tmm)(CO)₃ → Ru(tmm)(CO)₂* + CO*", "doubts": ["Some of these results are doubtful; see the notes after them."], "sort": "scission of its Ru–CO bond", "lengths_at_its_top_Å": {"Ru–C, parting": 2.83}, "reaction_energy_eV": {"r²SCAN+rVV10": -3.82, "rev-vdW-DF2": -3.22, "optB88-vdW": -3.14, "spread": "0.68 eV (18%)"}, "vibrations": "estimated", "log10_prefactor_per_second_at_250_C": 12.7, "notes_on_the_results": {"doubts": ["By r²SCAN+rVV10 at 250 °C its product mostly falls back, so its rate rests on the assumed further step, and would be higher if that is quicker, as when its parts move apart on the metal or one of them desorbs."]}}}, "SiO₂": {"cell": "1.45 nm², with 143 atoms in the slab and its layer, 1×1 k-points and a cutoff of 540 eV", "not_searched": ["No attack on the inhibitor was searched, since none of the usual sorts suits it and this precursor."], "whole_molecule": {"held_by": "no bond or hydrogen bond, going by distances", "shortest_distances_Å": {"its C to the face's H": 2.35}, "height_of_its_Ru_above_the_undisturbed_layer's_highest_heavy_atom_Å": -1.8, "bader_charge_of_the_bound_molecule_e": 0.02, "binding_energy_eV": {"r²SCAN+rVV10": -0.68, "rev-vdW-DF2": -0.57, "optB88-vdW": -0.88, "HSE06-D3(BJ)": -0.73, "ωB97M-V": -0.74, "spread": "0.31 eV (46%)"}, "vibrations": "estimated", "desorption": {"log10_prefactor_per_second_at_250_C": 17.6, "log10_rate_constant_per_second": {"r²SCAN+rVV10": [10.8, 12.1, 13.0], "rev-vdW-DF2": [12.1, "at once", "at once"], "optB88-vdW": [8.4, 10.2, 11.4], "HSE06-D3(BJ)": [10.2, 11.6, 12.6], "ωB97M-V": [10.1, 11.5, 12.5], "spread": [3.7, null, null]}}}, "other_reactions": [{"equation": "Ru(tmm)(CO)₃ → Ru(tmm)(CO)₂* + CO", "r²SCAN+rVV10": {"reaction_energy_with_the_by_product_in_the_gas_eV": 1.08}}]}}, "comparison": {"about": "These are calculated steps on ideal slabs, and no forecast of whether or where a film grows, even where the methods agree. A rule that we built on such steps called 22 of 50 published cases of selective deposition rightly (44%), where always saying “no selectivity” gets 25. What follows comes from the same states as the rates above. The precursor's uptake is how often an empty site gains it for at least a second. Where the bound molecule stays that long, every collision is assumed to count, less any that a calculated saddle before that state turns back. Otherwise it's the collisions times the chance of its likeliest reaction that leaves its central atom there. It has a range where a product can fall back or carry that atom off, or where the whole molecule, if it ignored its neighbours, would fill most sites but leaves within a second, as the further step that uses that state up takes a second or no time. Where r²SCAN+rVV10 has a by-product leave within that second, its calculated exit is the further step, and gives no range. By our own criterion the inhibitor stays where a lone molecule takes the layer's form within 100 s at 100 Pa, and then can't return to the gas within a second. A form that loses an H to a metal, or an acidic one to a bare metallic nitride's N or a metal's adsorbed O (whose hop to the metal is assumed), stays instead unless it's over 0.2 eV uphill in free energy, with that H adsorbed or gone as H₂ at 0.1 Pa, and always where we lack the H's energy. The layer is then taken to be complete, unless heat removes one of its molecules, or takes one over the top of a scission on a metal (other than a β hydrogen's), within a second, which may only thin it, and the precursor then has no rate. Nor has it where a form that wouldn't last crosses such a top, or loses one of two fragments other than H, sooner than it returns to the gas. Otherwise, where no form stays the surface is taken to be clean, though a few molecules may still break there, and where only another form does, whose layer wasn't calculated, the precursor has no rate. A layer is full by our own cut-off on what a further molecule gains, and a missing molecule's site is as it was before the inhibitor came. Further bonds, cross-links and reactions of a molecule's leftover ligands are left out, and only a few sorts of loss were searched. A form that has given off a by-product is assumed not to return, though on a hydroxylated oxide it might, by taking a neighbouring OH's proton.", "the_inhibitor's_fate": {"Ru(0001)": {"note": "These leave out a possible way of decomposing, which wasn't searched.", "r²SCAN+rVV10": ["thins or decomposes", "thins or decomposes", "thins or decomposes"], "rev-vdW-DF2": ["thins or decomposes", "thins or decomposes", "thins or decomposes"], "optB88-vdW": ["thins or decomposes", "thins or decomposes", "thins or decomposes"]}, "SiO₂": {"r²SCAN+rVV10": ["stays", "stays", "stays"], "rev-vdW-DF2": ["stays", "stays", "stays"], "optB88-vdW": ["stays", "stays", "stays"], "HSE06-D3(BJ)": ["stays", "stays", "stays"], "ωB97M-V": ["stays", "stays", "stays"]}}, "log10_of_the_precursor's_uptake_on_Ru(0001)_over_that_on_SiO₂": {"without the inhibitor": {"r²SCAN+rVV10": [7.6, 8.0, "7.0 to 9.6"], "rev-vdW-DF2": [8.5, "7.9 to 9.6", "7.5 to 11.0"], "optB88-vdW": [4.5, "4.7 to 6.4", "4.8 to 8.3"], "spread": [4.0, 3.3, 2.7]}}, "at_250_C": {"the inhibitor": "By r²SCAN+rVV10, on Ru(0001) the inhibitor thins or decomposes, and on SiO₂ it stays. On Ru(0001) heat breaks up a better-held molecule of the layer in very roughly 10^-10 s (C₈H₂₀NSi* → CH₂* + C₇H₁₈NSi*, -0.3 eV), though its fragments may rejoin. What that leaves can differ from the calculated gap. On SiO₂ one more molecule would still lower the free energy, by about 0.7 eV, so a real layer may be denser, and may block better.", "without the inhibitor": "By r²SCAN+rVV10, on Ru(0001) the precursor binds by 4.2 eV and stays, and is assumed to be taken up at every collision, which is an upper limit, as any barrier on its way in is left out. On Ru(0001) its bound state already has a bond far longer than in the gas, and so is partly reacted. On SiO₂ the precursor is taken up by reacting (O–H* + Ru(tmm)(CO)₃ → O–Ru(CO)₃(tmm·H)*), at about 10^-4 s⁻¹. Its calculated uptake is at least tenfold faster on Ru(0001) by all 3 methods."}}, "run_times": {"about": "Measured hours of all the calculations that this pair draws on, most of which other records share. A card is a GPU.", "programs": ["dft", "dft", "PET-MAD-S 1.6.0", "dft-python", "simple-dftd3 1.7"], "r²SCAN+rVV10": {"core_hours": 3133.34}, "rev-vdW-DF2": {"core_hours": 277.44}, "optB88-vdW": {"core_hours": 280.36}, "HSE06-D3(BJ)": {"core_hours": 64.27, "card_hours": 0.08}, "ωB97M-V": {"core_hours": 231.97, "card_hours": 0.18}, "searches, and other runs": {"core_hours": 753.28, "card_hours": 0.3}}}